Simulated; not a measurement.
{"formula": "Pb2OClF", "space_group": "Cmme", "property": "effective masses", "method": {"name": "r²SCAN without spin–orbit coupling or phonons, as the bare bands' conductivity masses, averaged over each edge's carriers at 300 K", "program": "The DFT code and BoltzTraP2 26.3.1", "known_error": "Without spin–orbit coupling, masses in compounds of Tl, Pb, Bi, Po or At can be far off, and in our tests on two lead chalcogenides were about four times the measured ones or more."}, "notes": ["A carrier's mass is the harmonic mean over directions.", "The distance to the next band is the least at one k-point, among the states within 0.1 eV of the edge.", "Spin–orbit coupling on its heavy atoms can change the masses markedly.", "Coordinates of k are in the reciprocal axes of the conventional cell.", "The remaining notes are on the crystal's structure and ground state.", "The gap in r²SCAN is typically 20 to 30% too narrow, by our tests.", "With spin–orbit coupling a gap in r²SCAN is usually too narrow, so it needn't be nearer the real one than the gap without."], "values": {"electron_mass_mₑ": 0.39, "electron_masses_by_direction_mₑ": {"along a": 0.35, "along c": 0.4, "along b": 0.42}, "electron_density_of_states_mass_mₑ": 0.38, "effective_density_of_conduction_states_at_300_K_per_cm3": 5.9e+18, "conduction_bottom_at": "Γ", "distance_to_the_next_conduction_band_eV": 0.77, "hole_mass_mₑ": 2.1, "hole_masses_by_direction_mₑ": {"along a": 1.6, "along b": 2.2, "along c": 3.0}, "hole_density_of_states_mass_mₑ": 5.2, "effective_density_of_valence_states_at_300_K_per_cm3": 3e+20, "valence_top_at": "near k = (0.55, 0.03, 0.5)", "distance_to_the_next_valence_band_eV": 0.0}, "structure": {"cell": {"a": 5.757, "b": 12.635, "c": 5.784}, "sites": [["Pb", "8m", 0, 0.1025, 0.2204], ["O", "4a", 0.25, 0, 0], ["Cl", "4g", 0, 0.25, 0.7845], ["F", "4b", 0.25, 0, 0.5]], "relaxed_in": "r²SCAN", "starting_structure": "a measured one from the Crystallography Open Database"}, "ground_state": {"method": "r²SCAN", "program": "dft", "energy_above_hull_meV_per_atom": 0, "magnetic_order": "none"}, "run_times": {"this_property": ["r²SCAN single point with band energies, 3 runs (10 atoms, 48 k-points): from 12 s (bands at 1 k-point) to 20 s (bands at 25 k-points) on 4 vCPUs, summing to 45 s.", "r²SCAN single point with band energies, 4 runs (10 atoms, 48 k-points): from 11 s (bands at 261 k-points) to 14 s (bands at 320 k-points) on 16 vCPUs (AMD EPYC), summing to 52 s.", "BoltzTraP2, band interpolation and Boltzmann transport (10 atoms, 4 bands, 589 irreducible k-points): 20 s on 4 vCPUs (AMD EPYC).", "Together these used 18 vCPU-minutes."]}}